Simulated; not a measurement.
{"formula": "Cs3RbMn2I8", "space_group": "P-3m1", "property": "electric field gradients and quadrupole couplings", "method": {"name": "r²SCAN+U+rVV10 (U = 1.7 eV on Mn)", "program": "dft", "known_error": "In our tests on 74 crystals, none a known magnet or with a U, 83 quadrupole couplings lay typically 10% from the measured ones, but small ones can be far off, and in four salts with nearly degenerate d orbitals Fe's Mössbauer splittings were mostly 1.6 to 3 times too large."}, "notes": ["The gradients are for atoms at rest. Vzz is the tensor's principal value of largest size. A coupling is the size of eQVzz/h, for the isotope's tabulated quadrupole moment Q (Stone, IAEA, INDC(NDS)-0833, 2021). A site's number counts its element's sites in the structure's order.", "Spin–orbit coupling is left out, which can move the gradients at and beside I. In our tests it moved some heavy elements' by next to nothing, and Bi's in Bi₂Se₃ by over half.", "The gradients are those of the magnetic state, whose order, uneven filling of the orbitals or slight distortion can give a site a gradient or an asymmetry that the structure's symmetry forbids. Where it makes a site's atoms differ, the largest is given. An NQR line leaves out the hyperfine field of that order, which would split it.", "The remaining notes are on the crystal's structure and ground state.", "In our tests on five chlorides and bromides, the gap in r²SCAN with a U was up to 1.5 eV too narrow.", "With spin–orbit coupling a gap in r²SCAN+U+rVV10 is usually too narrow, so it needn't be nearer the real one than the gap without.", "r²SCAN+U+rVV10 can choose the wrong magnetic order, or give one to a crystal that really has none."], "caution": "The crystal's structure or ground state is in some doubt; see the notes after the results.", "values": {"sites": {"Cs1": {"Vzz_1e21_V_per_m2": -3.71, "asymmetry": 0.0, "isotope": "133Cs", "quadrupole_coupling_size_MHz": 0.308, "highest_NQR_line_MHz": 0.066}, "Cs2": {"Vzz_1e21_V_per_m2": -5.24, "asymmetry": 0.0, "isotope": "133Cs", "quadrupole_coupling_size_MHz": 0.435, "highest_NQR_line_MHz": 0.093}, "Rb": {"Vzz_1e21_V_per_m2": -2.07, "asymmetry": 0.0, "isotope": "87Rb", "quadrupole_coupling_size_MHz": 6.67, "highest_NQR_line_MHz": 3.33}, "Mn": {"Vzz_1e21_V_per_m2": -2.84, "asymmetry": 0.0, "isotope": "55Mn", "quadrupole_coupling_size_MHz": 22.7, "highest_NQR_line_MHz": 6.8}, "I1": {"Vzz_1e21_V_per_m2": 25.2, "asymmetry": 0.0, "Vzz_axis": "along c (towards a neighbouring Mn)", "isotope": "127I", "quadrupole_coupling_size_MHz": 419, "highest_NQR_line_MHz": 126}, "I2": {"Vzz_1e21_V_per_m2": 17.0, "asymmetry": 0.22, "Vzz_axis": "towards a neighbouring Mn", "isotope": "127I", "quadrupole_coupling_size_MHz": 282, "highest_NQR_line_MHz": 83.9}}}, "structure": {"cell": {"a": 8.604, "c": 10.833}, "sites": [["Cs", "1a", 0, 0, 0], ["Cs", "2d", "1/3", "2/3", 0.4013], ["Rb", "1b", 0, 0, 0.5], ["Mn", "2d", "1/3", "2/3", 0.8192], ["I", "2d", "1/3", "2/3", 0.0629], ["I", "6i", 0.1696, 0.8304, 0.7096]], "relaxed_in": "r²SCAN+U+rVV10 (U = 1.7 eV on Mn)", "starting_structure": "a calculated one from the Alexandria database"}, "ground_state": {"method": "r²SCAN+U+rVV10", "program": "dft", "energy_above_hull_meV_per_atom": 75, "magnetic_order": "antiferromagnetic"}, "notes_on_the_results": {"notes": ["By Löwdin's projections, I1's p orbital along the axis of Vzz holds 1.72 electrons, and the two across it 1.92 each on average; I2's p orbital along the axis of Vzz holds 1.80 electrons, and the two across it 1.88 each on average. These counts move charge from anions to cations, so they compare only between sites with like neighbours, and to about 0.03 electron. In our tests an imbalance of under 0.2 electron followed the gradient poorly.", "The remaining notes are on the crystal's structure and ground state.", "The ground state's band edges weren't searched for again with spin–orbit coupling, so its gap with that may be too wide."]}, "run_times": {"this_property": ["r²SCAN+U+rVV10 single point with electric field gradients (28 atoms, 36 k-points, spin-polarised): 2.7 min on 16 vCPUs (Intel Xeon).", "r²SCAN+U+rVV10 single point (28 atoms, 36 k-points, spin-polarised): 3.5 min on 16 vCPUs (Intel Xeon).", "Together these used 1.7 vCPU-hours."]}}